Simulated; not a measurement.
{"formula": "KLiCu2Te2", "space_group": "C2/m", "property": "electric field gradients and quadrupole couplings", "method": {"name": "r²SCAN", "program": "dft", "known_error": "In our tests on 74 crystals, 83 quadrupole couplings of various elements lay typically 10% from the measured ones, and within 25% four times in five, though small ones can be far off."}, "notes": ["The gradients are for atoms at rest. Vzz is the tensor's principal value of largest size. A coupling is the size of eQVzz/h, for the isotope's tabulated quadrupole moment Q (Stone, IAEA, INDC(NDS)-0833, 2021). A site's number counts its element's sites in the structure's order.", "Spin–orbit coupling is left out, which can move the gradients at and beside Te. In our tests it moved some heavy elements' by next to nothing, and Bi's in Bi₂Se₃ by over half.", "The remaining notes are on the crystal's structure and ground state.", "r²SCAN puts Cu's and Ag's filled d levels too high, so such a compound's gap is typically 0.6 to 1.1 eV too narrow, and can close."], "values": {"sites": {"K": {"Vzz_1e21_V_per_m2": -0.77, "asymmetry": 0.12, "isotope": "39K", "quadrupole_coupling_size_MHz": 1.13, "highest_NQR_line_MHz": 0.566}, "Li": {"Vzz_1e21_V_per_m2": -0.064, "asymmetry": 0.78, "isotope": "7Li", "quadrupole_coupling_size_MHz": 0.062, "highest_NQR_line_MHz": 0.034}, "Cu1": {"Vzz_1e21_V_per_m2": 4.76, "asymmetry": 0.34, "Vzz_axis": "towards a neighbouring Cu", "isotope": "63Cu", "quadrupole_coupling_size_MHz": 25.3, "highest_NQR_line_MHz": 12.9}, "Cu2": {"Vzz_1e21_V_per_m2": 1.19, "asymmetry": 0.66, "Vzz_axis": "at 38° to its shortest bond (to Cu)", "isotope": "63Cu", "quadrupole_coupling_size_MHz": 6.31, "highest_NQR_line_MHz": 3.37}, "Te1": {"Vzz_1e21_V_per_m2": 15.9, "asymmetry": 0.51}, "Te2": {"Vzz_1e21_V_per_m2": 22.5, "asymmetry": 0.38}}}, "structure": {"cell": {"a": 16.98, "b": 4.261, "c": 8.807, "beta": 113.05}, "sites": [["K", "4i", 0.1377, 0, 0.0441], ["Li", "4i", 0.3152, 0, 0.5426], ["Cu", "4i", 0.05, 0, 0.4172], ["Cu", "4i", 0.4225, 0, 0.4026], ["Te", "4i", 0.1925, 0, 0.6824], ["Te", "4i", 0.4819, 0, 0.7659]], "relaxed_in": "r²SCAN", "starting_structure": "a calculated one, made by putting other elements into a structure from the Materials Project or the Crystallography Open Database and relaxing it with the learned potential PET-OMat"}, "ground_state": {"method": "r²SCAN", "program": "dft", "energy_above_hull_meV_per_atom": 28, "magnetic_order": "none"}, "notes_on_the_results": {"notes": ["By Löwdin's projections, Cu1's d orbitals hold 9.85 electrons, and dxy + dx²−y² − (dxz + dyz)/2 − dz² is −0.03, with z along the axis of Vzz; Cu2's d orbitals hold 9.85 electrons, and dxy + dx²−y² − (dxz + dyz)/2 − dz² is −0.01, with z along the axis of Vzz. These counts move charge from anions to cations, so they compare only between sites with like neighbours, and to about 0.03 electron. A positive imbalance makes Vzz more positive, but uneven p orbitals, which aren't counted, often outweigh it."]}, "run_times": {"this_property": ["r²SCAN single point with electric field gradients (12 atoms, 144 k-points): 47 s on 4 vCPUs (Intel Xeon).", "r²SCAN single point (12 atoms, 144 k-points): 74 s on 4 vCPUs (Intel Xeon).", "Together these used 8.1 vCPU-minutes."]}}